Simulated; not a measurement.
{"formula": "BaRh2Sn2", "space_group": "Fddd", "property": "optical response and colour of a metal", "method": {"name": "r²SCAN", "program": "dft", "known_error": "In our tests on 21 metals, its reflectance near 633 nm missed the measured one by 4 percentage points in the median, but by 19 to 28 in copper, TiN and AuAl₂, and in an earlier test by 38 in VN."}, "notes": ["The spectrum is that of independent particles, without local fields or spin–orbit coupling. The free electrons' damping isn't calculated, but taken as 0.1 eV. The transitions between bands are smeared by 0.1 eV, and their lifetimes, which would smooth peaks and dips, are left out.", "A reflectance is a flat surface's at normal incidence, and the colour is that of its mirror reflection in daylight. They and ε are means over polarisations. The film is free-standing and has that mean ε, and the sunlight is AM1.5G. The sphere is far smaller than the wavelength, and a value for a range is a mean over photon energy.", "The lowest plasmon is taken as the first energy at which ε₁ rises through zero with an ε₂ under 2, or under 5 if that zero is sharp. The strongest peak of energy loss can lie far higher. Over 8 eV ε₁ often grazes zero, so the plasmon can be many eV wide, and another zero could have counted. Its energy hasn't been tested against measurement."], "structure": {"origin_choice": 2, "cell": {"a": 6.452, "b": 11.417, "c": 13.754}, "sites": [["Ba", "8a", 0.125, 0.125, 0.125], ["Rh", "16g", 0.125, 0.125, 0.5119], ["Sn", "16f", 0.125, 0.4422, 0.125]], "relaxed_in": "r²SCAN", "starting_structure": "a calculated one from the Alexandria database"}, "values": {"unscreened_plasma_energy_of_free_electrons_eV": 2.69, "least_unscreened_plasma_energy_over_polarisations_eV": 2.52, "polarisation_of_plasmon_and_onset": "along c", "lowest_plasmon_eV": 11.35, "interband_onset_eV": null, "reflectance_percent": {"450 nm": 41, "550 nm": 41, "633 nm": 43, "650 nm": 44}, "permittivity_at_633_nm": {"ε1": -0.05, "ε2": 10}, "interband_ε2": {"0.5 eV": 55, "0.75 eV": 33, "1 eV": 20, "1.25 eV": 15, "1.5 eV": 15, "2 eV": 10, "3 eV": 7.3, "5 eV": 7.0}, "plasmonic_quality_−ε1/ε2_at_633_nm": 0.0, "colour_CIELAB": {"L*": 70, "a*": 1, "b*": 1, "C*": 1}, "sunlight_absorbed_by_an_opaque_piece_percent": 51, "daylight_through_a_10_nm_film_percent": 41, "width_of_hyperbolic_range_eV": 0.0, "absorption_of_a_small_sphere_in_water_um2_per_um3": {"400 to 700 nm": 23, "700 to 1350 nm": 9.3}, "mean_interband_ε2_from_800_to_2500_nm": 25}, "ground_state": {"method": "r²SCAN", "program": "dft", "energy_above_hull_meV_per_atom": 22, "magnetic_order": "none"}, "notes_on_the_results": {"notes": ["The free electrons' plasma energy is 2.69 eV (2.5 along a, 2.5 along b and 3.0 along c). The plasmon is given for light polarised along c, where the crystal conducts best. That polarisation's ε₁ first rises through zero at 1.28 eV, but with an ε₂ of 16 that is too damped to count as a plasmon. The lowest zero that is sharp, or has little loss, is the plasmon at 11.35 eV.", "For light polarised along c, the ε₂ of the transitions between bands is already over 1 at 0.3 eV, the lowest energy that is looked at, so no onset is given. A clear window, in which it stays under 1 just above the plasmon, is looked for only where the plasmon lies under 5 eV.", "At 633 nm, by axis, ε is 2.0 + 9.4i along a, 3.2 + 9.3i along b and −5.4 + 13i along c. Depending on the polarisation, it reflects 37% along a, 36% along b and 57% along c, a contrast of 21 points.", "The absorption of a small sphere of it in water has no strong, clear peak between 0.5 and 5 eV, but rises to 54 μm² per μm³ by 5 eV. The sphere's plasmon needs ε₁ near −3.5 and a small ε₂.", "From 1.59 eV to 3.21 eV, ε₁ is negative for one polarisation and positive for another, and that is the widest of several such stretches. But to count as hyperbolic it has to be larger in size than ε₂ in both, and no such range is 0.05 eV wide. Within that stretch it comes nearest at 2.01 eV, where ε is 2.2 + 9.4i along a, 3.5 + 9.1i along b and −4.8 + 12i along c.", "The remaining notes are on the crystal's structure and ground state.", "The crystal lies 22 meV per atom above another structure of this formula, one built by analogy with a form of BaRh₂Ge₂, in space group I4/mmm."]}, "run_times": {"this_property": ["r²SCAN single point with independent-particle optics (10 atoms, 240 k-points, 120-point k-mesh for the optics, 175 bands, k·p interpolation between the k-points): 2.3 min on 4 vCPUs (Intel Xeon)."]}}